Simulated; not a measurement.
{"formula": "SrPd2Sn3", "space_group": "C2/m", "property": "Bader charges", "method": {"name": "r²SCAN, with Bader's analysis of the density", "program": "our DFT code", "known_error": "In our tests on over 100 crystals, our DFT code's and VASP's mean charges of an element differed by 0.01 e in the median, and by about 0.3 e at most, in perchlorates, where our DFT code's match a calculation with all the electrons."}, "notes": ["Sites are numbered by element in the order of the structure's list, and are given only where an element's atoms differ by 0.05 e or more.", "A Bader charge is not an oxidation state: in a salt it's usually smaller, and in an alloy it also counts how the atoms share the space.", "Our own script averages the atoms' charges, and gives any maximum of the density on a bond between two like atoms of a non-metal or metalloid to those atoms.", "Electrons between the atoms, as in an electride, count as an atom's unless the density has a maximum there.", "The values leave out spin–orbit coupling."], "structure": {"cell": {"a": 17.833, "b": 4.477, "c": 11.275, "beta": 109.79}, "sites": [["Sr", "2a", 0, 0, 0], ["Sr", "4i", 0.1578, 0, 0.7012], ["Pd", "4i", 0.1965, 0, 0.123], ["Pd", "4i", 0.3613, 0, 0.5564], ["Pd", "4i", 0.4774, 0, 0.2184], ["Sn", "2d", 0, 0.5, 0.5], ["Sn", "4i", 0.0399, 0, 0.3468], ["Sn", "4i", 0.2166, 0, 0.3794], ["Sn", "4i", 0.3255, 0, 0.0444], ["Sn", "4i", 0.3742, 0, 0.8111]], "relaxed_in": "r²SCAN", "starting_structure": "a calculated one from the Alexandria database"}, "values": {"mean_charges_e": {"Sr": 1.42, "Pd": -0.85, "Sn": 0.1}, "charges_of_unlike_sites_e": {"Pd1": -0.92, "Pd2": -0.8, "Pd3": -0.83, "Sn1": -0.11, "Sn2": 0.16, "Sn3": 0.16, "Sn4": 0.11, "Sn5": 0.04}, "mean_basin_volumes_Å3": {"Sr": 19.9, "Pd": 23.6, "Sn": 24.7}}, "ground_state": {"method": "r²SCAN", "program": "our DFT code", "energy_above_hull_meV_per_atom": 57, "magnetic_order": "none"}, "run_times": {"this_property": ["Our DFT code, r²SCAN single point with Bader charges (18 atoms, 225 k-points): 37 s on 16 vCPUs (Intel Xeon)."]}}